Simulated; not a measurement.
{"formula": "Hf2NbSe6", "space_group": "C2/m", "property": "magnetic ground state among collinear orders", "method": {"name": "r²SCAN+rVV10", "program": "dft", "known_error": "On metals with no moment on V to Ni or in an f shell in our tests, it told rightly whether a magnet has a net moment or is an antiferromagnet in 4 of 7, gave moments to 7 of 18 that have no magnetic order, and made weak magnets' moments several times too large. Its competing phases and elements may have used any of our builds. Put on one zero, their energies agreed within 0.13 meV per atom in nine of ten, but about one magnetic run in fifty ended in another state."}, "notes": ["The moments are spins alone, and a site's is that within a sphere whose radius is about 0.4 of its atom's shortest bond.", "The values with spin–orbit coupling rest on a further run, with no atom moved and the spins started along c. All the others leave it out."], "caution": "Some of these results are doubtful; see the notes after them.", "values": {"magnetic_order": "antiferromagnetic", "kind_of_order_is_decided_in_this_method": false, "net_moment_μB_per_formula_unit": 0.0, "site_moments_μB": {"Nb": [0.2, -0.2]}, "with_spin_orbit": {"sizes_of_spin_moments_μB": {"Nb": 0.31}}, "without_it_on_the_same_k_points": {"sizes_of_spin_moments_μB": {"Nb": 0.31}}, "list_of_orders": [{"order": "the ground state's order (spins opposed in all of the Nb–Nb pairs at 7.69 Å and none at 8.44 Å)", "energy_meV_per_magnetic_atom": -6.0}, {"order": "spins opposed in all of the Nb–Nb pairs at 7.69 Å and all at 8.44 Å", "energy_meV_per_magnetic_atom": -3.3}, {"order": "spins opposed in none of the Nb–Nb pairs at 7.69 Å and all at 8.44 Å", "energy_meV_per_magnetic_atom": -3.2}, {"order": "parallel spins", "energy_meV_per_magnetic_atom": 0}]}, "structure": {"cell": {"a": 16.506, "b": 3.657, "c": 7.672, "beta": 106.51}, "sites": [["Hf", "4i", 0.3352, 0, 0.6693], ["Nb", "2a", 0, 0, 0], ["Se", "4i", 0.1648, 0, 0.0788], ["Se", "4i", 0.1661, 0, 0.5821], ["Se", "4i", 0.5025, 0, 0.7558]], "relaxed_in": "r²SCAN+rVV10", "starting_structure": "a calculated one from the Alexandria database"}, "ground_state": {"method": "r²SCAN+rVV10", "program": "dft", "energy_above_hull_meV_per_atom": 59}, "notes_on_the_results": {"notes": ["By their coarse meshes of k-points, the list's energies can be several meV off.", "The magnetic order is undecided, since the lowest states are too close to rank with confidence. The values are for one of them. Spins are parallel out to 7.31 Å, and opposed in all of the Nb–Nb pairs at 7.67 Å and in none at 8.45 Å. The spins form alternating (001) layers, 7.4 Å apart. DFT often gives a metal weak moments that the real one lacks, so this one's may not be real.", "This is the lowest state found from 12 collinear starts. The list's distances and energies, per Nb, are from rougher runs with fewer k-points, on the structure relaxed from parallel spins. With the two compared states relaxed and with the full k-points, this state lies 1.4 meV per Nb below the state without moments. The list leaves out the state without moments, which lies at +1.5."]}}